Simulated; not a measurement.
{"formula": "CuAuF6", "space_group": "P2_1/c", "property": "a calculation that gave no result", "of": {"calculation": "magnetocrystalline anisotropy", "settings": {"functional": "r2SCAN", "self-consistent": false}}, "method": {"name": "magnetocrystalline anisotropy, for the crystal as relaxed in r²SCAN+U (U = 3 eV on Cu)", "program": "dft"}, "notes": ["The remaining notes are on the crystal's structure and ground state.", "r²SCAN+U can choose the wrong magnetic order, or give one to a crystal that really has none.", "Where Cu is beyond divalent, the gap and the moments can be false: r²SCAN with a U gave both to LaCuO₃, whose films are paramagnetic metals (Wang et al., arXiv:2504.07369, 2025)."], "caution": "The crystal's structure or ground state is in some doubt; see the notes after the results.", "structure": {"cell": {"a": 5.208, "b": 5.378, "c": 9.383, "beta": 125.91}, "sites": [["Cu", "2a", 0, 0, 0], ["Au", "2d", 0.5, 0, 0.5], ["F", "4e", 0.1333, 0.046, 0.2582], ["F", "4e", 0.2252, 0.7064, 0.0634], ["F", "4e", 0.3971, 0.1902, 0.0637]], "relaxed_in": "r²SCAN+U (U = 3 eV on Cu)", "starting_structure": "a calculated one from the Alexandria database"}, "ground_state": {"method": "r²SCAN+U", "program": "dft", "energy_above_hull_meV_per_atom": 34, "magnetic_order": "ferrimagnetic"}, "notes_on_the_results": {"notes": ["The anisotropy is not settled, since second variation couldn't be solved, and self-consistent runs alone aren't made for an order of so low a symmetry. The finest k-mesh has 80 points, with a smearing of 0.05 eV.", "The remaining notes are on the crystal's structure and ground state.", "Another structure of this formula, one from OQMD in space group P-1, lies 6 meV per atom below the crystal.", "The crystal has moments on Au, which has no U, and in our tests on such compounds the gap in r²SCAN+U was typically a third of HSE06's."]}, "run_times": {"this_calculation": ["r²SCAN single point with force-theorem magnetic anisotropy, stopped by an error (16 atoms, 54 k-points, spin-polarised): 28 s on 16 vCPUs (AMD EPYC).", "r²SCAN single point, 2 runs (16 atoms, spin-polarised): 38 s (54 k-points) and 59 s (80 k-points) on 4 vCPUs (AMD EPYC).", "pymatgen, Ewald sums of magnetic dipoles: 1 s on 4 vCPUs (Intel Xeon).", "Together these used 14 vCPU-minutes."]}}